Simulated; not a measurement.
{"formula": "Rb3CeBi2Se6", "space_group": "C2/m", "property": "orbital make-up of the electronic states", "method": {"name": "r²SCAN+rVV10, with Löwdin's projections of the states", "program": "our DFT code", "known_error": "In our tests on 61 crystals, our DFT code and VASP agreed within 0.05 eV on a centre and 1 point on a share nine times in ten, but another choice of orbitals often changes a share by 10 to 60% of itself, and typically moves a centre by 0.1 eV, or by 0.3 for an early metal's d and 0.7 for a metal's p."}, "notes": ["Our DFT code projects the states on free atoms' orbitals, made orthogonal by Löwdin's method, and our own script averages over energy, so counts and shares are approximate.", "The values leave out spin–orbit coupling.", "The remaining notes are on the crystal's structure and ground state.", "r²SCAN leaves the 4f electron of trivalent Ce at the Fermi level, which can make an insulator a metal. A partly filled 4f shell has several states in r²SCAN, and a calculation can end in one that is up to 0.1 eV per atom above the lowest.", "The ground state's two gaps alone don't show whether spin–orbit coupling has inverted the bands.", "With spin–orbit coupling a gap in r²SCAN+rVV10 is usually too narrow, unless the bands are inverted, so it needn't be nearer the real one than the gap without.", "r²SCAN+rVV10 can choose the wrong magnetic order, or give one to a crystal that really has none."], "caution": "The crystal's structure or ground state is in some doubt; see the notes after the results.", "values": {"filled_shells": null, "shares_of_the_band_edges_percent": null}, "structure": {"cell": {"a": 7.492, "b": 12.98, "c": 8.296, "beta": 107.52}, "sites": [["Rb", "2a", 0, 0, 0], ["Rb", "4g", 0, 0.3333, 0], ["Ce", "2d", 0, 0.5, 0.5], ["Bi", "4h", 0, 0.1667, 0.5], ["Se", "4i", 0.2317, 0, 0.7045], ["Se", "8j", 0.2364, 0.3318, 0.7045]], "relaxed_in": "r²SCAN+rVV10", "starting_structure": "a calculated one from the Alexandria database"}, "ground_state": {"method": "r²SCAN+rVV10", "program": "our DFT code", "energy_above_hull_meV_per_atom": 0, "magnetic_order": "ferromagnetic", "kind_of_order_is_decided_in_this_method": false}, "notes_on_the_results": {"notes": ["A run for this analysis departs from the ground state's: a moment differs by 2.02 μB. So one of the two isn't converged, or they are in different states. For that reason its figures, which follow, don't count as the crystal's values. Filled states per atom, of the shells that this analysis covers, with their centre, and in brackets their mean energies around the 10% and the 90% mark: Rb 4p, 6.0 electrons at −11.79 eV (−12.09 to −11.63); Ce 5d, 1.7 electrons at −3.91 eV (−12.71 to −1.89); Ce 4f, 1.2 electrons at −0.26 eV (−2.01 to 0.00); Bi 6s, 2.0 electrons at −11.01 eV (−14.00 to −4.53); Bi 6p, 2.2 electrons at −4.56 eV (−10.81 to −3.24); Se 4p, 4.8 electrons at −2.68 eV (−4.43 to −1.76). Energies are from the valence-band top, and states are counted down to −12 eV, or −17 for Rb 4p, Ce 5d, Bi 6s, Bi 6p and Se 4p. A shell may have gaps between its marks, and a little weight in a distant band can pull either one far out. The d shell of Ce is wide enough to take in part of its neighbours' states, so its count can be too high. The highest energy at which Rb 4p holds most of the states is −11.47 eV, with no empty range between that and the next filled states.", "A run for this analysis departs from the ground state's: a moment differs by 2.02 μB. So one of the two isn't converged, or they are in different states. For that reason its figures, which follow, don't count as the crystal's values. States within 0.3 eV of the valence-band top: 97% Ce 4f, 2% Se 4p and 1% Bi 6p. The highest filled state itself is 96% Ce 4f and 3% Se 4p. States within 0.3 eV of the conduction-band bottom: 87% Ce 4f, 6% Bi 6p, 4% Se 4p and 3% in other orbitals. The lowest empty state itself is 41% Bi 6p, 22% Ce 4f, 19% Se 4p and 18% in other orbitals. The analysis covers only Ce 5d, Ce 4f, Bi 6s, Bi 6p and Se 4p, so any other shell, such as the s of Rb and Ce, counts among the other orbitals, however large its part. The other spin's edge lies 1.40 eV below the top and 0.00 eV above the bottom. The top and the bottom have the same spin.", "The remaining notes are on the crystal's structure and ground state.", "The magnetic order is undecided, since the lowest states are too close to rank with confidence. The spins lie 7.5 Å or more apart and hardly couple, so they would be paramagnetic at all but the lowest temperatures.", "Beside the open 4f shell of trivalent Ce, the gap in r²SCAN+rVV10 usually opens at the 4f levels, and one of this size was typically a third of HSE06's in our tests."]}, "run_times": {"this_property": ["Our DFT code, r²SCAN+rVV10 single point with density of states, 2 runs (12 atoms, 567-point k-mesh for the density of states, spin-polarised): 4.0 min (294 k-points) and 7.5 min (100 k-points) on 16 vCPUs."]}}